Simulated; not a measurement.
{"formula": "WNiPd", "space_group": "Cmcm", "property": "optical response and colour of a metal", "method": {"name": "r²SCAN", "program": "dft", "known_error": "In our tests on 21 metals, its reflectance near 633 nm missed the measured one by 4 percentage points in the median, but by 19 to 28 in copper, TiN and AuAl₂, and in an earlier test by 38 in VN."}, "notes": ["The spectrum is that of independent particles, without local fields or spin–orbit coupling. The free electrons' damping isn't calculated, but taken as 0.1 eV. The transitions between bands are smeared by 0.1 eV, and their lifetimes, which would smooth peaks and dips, are left out.", "A reflectance is a flat surface's at normal incidence, and the colour is that of its mirror reflection in daylight. They and ε are means over polarisations. The film is free-standing and has that mean ε, and the sunlight is AM1.5G. The sphere is far smaller than the wavelength, and a value for a range is a mean over photon energy. The dip is the lowest clear local minimum from 390 to 750 nm, and its place is only rough.", "The lowest plasmon is taken as the first energy at which ε₁ rises through zero with an ε₂ under 2, or under 5 if that zero is sharp. The strongest peak of energy loss can lie far higher. Over 8 eV ε₁ often grazes zero, so the plasmon can be many eV wide, and another zero could have counted. Its energy hasn't been tested against measurement."], "values": {"unscreened_plasma_energy_of_free_electrons_eV": 5.53, "least_unscreened_plasma_energy_over_polarisations_eV": 3.91, "polarisation_of_plasmon_and_onset": "along a", "lowest_plasmon_eV": 13.82, "interband_onset_eV": null, "reflectance_percent": {"450 nm": 58, "550 nm": 58, "633 nm": 58, "650 nm": 58}, "permittivity_at_633_nm": {"ε1": 8.6, "ε2": 30}, "dip_in_reflectance": {"wavelength_nm": 740, "reflectance_percent": 57}, "interband_ε2": {"0.5 eV": 58, "0.75 eV": 38, "1 eV": 35, "1.25 eV": 30, "1.5 eV": 24, "2 eV": 29, "3 eV": 27, "5 eV": 11}, "colour_CIELAB": {"L*": 81, "a*": 0, "b*": 0, "C*": 0}, "sunlight_absorbed_by_an_opaque_piece_percent": 39, "daylight_through_a_10_nm_film_percent": 14, "width_of_hyperbolic_range_eV": 0.0, "absorption_of_a_small_sphere_in_water_um2_per_um3": {"400 to 700 nm": 8.9, "700 to 1350 nm": 4.0}, "mean_interband_ε2_from_800_to_2500_nm": 35}, "structure": {"cell": {"a": 2.69, "b": 13.946, "c": 4.307}, "sites": [["W", "4c", 0, 0.1048, 0.25], ["Ni", "4c", 0, 0.4512, 0.25], ["Pd", "4c", 0, 0.7852, 0.25]], "relaxed_in": "r²SCAN", "starting_structure": "a calculated one from the Alexandria database"}, "ground_state": {"method": "r²SCAN", "program": "dft", "energy_above_hull_meV_per_atom": 52, "magnetic_order": "none"}, "notes_on_the_results": {"notes": ["The free electrons' plasma energy is 5.53 eV (7.4 along a, 4.7 along b and 3.9 along c). The plasmon is given for light polarised along a, where the crystal conducts best. That polarisation's ε₁ first rises through zero at 2.45 eV, but with an ε₂ of 21 that is too damped to count as a plasmon. The lowest zero that is sharp, or has little loss, is the plasmon at 13.82 eV.", "Up to 8 eV, the mean ε₂ of the transitions between bands has a local peak of 30 at 2.1 eV. For light polarised along a, the ε₂ of the transitions between bands is already over 1 at 0.3 eV, the lowest energy that is looked at, so no onset is given. A clear window, in which it stays under 1 just above the plasmon, is looked for only where the plasmon lies under 5 eV.", "At 633 nm, by axis, ε is −3.2 + 25i along a, 18 + 31i along b and 11 + 33i along c. Depending on the polarisation, it reflects 59% along a, 56% along b and 58% along c, a contrast of 3 points.", "The absorption of a small sphere of it in water has no strong, clear peak between 0.5 and 5 eV, but rises to 48 μm² per μm³ by 5 eV. The sphere's plasmon needs ε₁ near −3.5 and a small ε₂.", "From 0.54 eV to 2.44 eV, ε₁ is negative for one polarisation and positive for another, and that is the widest of several such stretches. But to count as hyperbolic it has to be larger in size than ε₂ in both, and no such range is 0.05 eV wide. Within that stretch it comes nearest at 1.46 eV, where ε is −16 + 24i along a, 13 + 19i along b and 10 + 34i along c."]}, "run_times": {"this_property": ["r²SCAN single point with independent-particle optics (6 atoms, 864 k-points, 432-point k-mesh for the optics, 108 bands, k·p interpolation between the k-points): 98 s on 4 vCPUs (AMD EPYC)."]}}